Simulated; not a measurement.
{"material": "amorphous Fe₇₇P₁₈Cr₅", "nominal_atomic_percent": {"Cr": 5.0, "Fe": 77.0, "P": 18.0}, "how_its_cells_were_made": "The learned potential PET-OMat-S 1.0 cooled 4 melts of about 100 atoms (starting temperature 1400 to 1500 K) at 16 to 17 K/ps, with its pressure corrected to DFT's, to 45% of their starting temperature, and then to 300 K in a few ps. VASP, in r²SCAN at one k-point, with collinear spin from a ferromagnetic start, then relaxed each glass's atoms and volume at 0 K. So fast a quench leaves more disorder than a real glass has, and the composition may really crystallise or unmix.", "cell": "Number 1 of 4. One cell's values scatter about the glass's.", "atoms_in_the_cell": {"Cr": 5, "Fe": 77, "P": 18}, "structure": {"method": "A learned potential's quench, relaxed in r²SCAN by VASP.", "cubic_cell_side_angstrom": 10.629, "positions_angstrom": {"Cr": [[8.02, 10.56, 4.86], [7.8, 1.18, 7.55], [2.64, 6.01, 1.96], [9.18, 10.05, 8.71], [4.9, 0.5, 8.39]], "Fe": [[10.61, 1.37, 8.4], [7.63, 9.19, 6.97], [4.63, 6.57, 3.97], [9.7, 0.38, 2.2], [7.58, 3.95, 6.59], [10.01, 10.36, 6.36], [6.8, 6.69, 2.61], [5.15, 6.75, 9.11], [0.59, 4.25, 4.07], [5.69, 0.04, 6.09], [8.83, 7.01, 1.1], [1.12, 7.15, 8.49], [1.16, 8.03, 5.44], [5.35, 4.16, 5.28], [10.58, 1.63, 4.27], [6.62, 2.08, 5.09], [1.19, 9.77, 1.39], [1.39, 1.46, 1.79], [2.88, 5.21, 8.31], [4.99, 9.25, 10.53], [3.7, 2.12, 6.3], [5.35, 8.79, 7.67], [6.47, 2.89, 9.22], [5.66, 6.7, 6.53], [5.96, 10.62, 3.68], [6.63, 5.6, 0.28], [10.56, 8.18, 2.74], [3.16, 4.36, 4.13], [9.87, 8.01, 7.3], [9.19, 3.43, 8.52], [1.63, 10.27, 3.86], [2.36, 0.78, 8.38], [8.32, 1.41, 10.38], [5.13, 4.6, 7.81], [10.2, 3.08, 0.25], [1.39, 0.99, 6.18], [3.81, 2.35, 1.25], [3.29, 10.04, 6.58], [6.94, 10.12, 9.53], [4.77, 6.82, 1.1], [1.73, 3.16, 7.89], [10.32, 3.26, 6.49], [1.82, 2.5, 10.19], [7.5, 7.74, 9.12], [2.49, 8.18, 3.11], [9.56, 5.56, 9.93], [9.74, 5.67, 5.92], [2.46, 2.09, 3.76], [8.84, 3.79, 4.29], [7.28, 5.67, 4.73], [0.8, 7.4, 0.57], [3.09, 0.32, 10.63], [9.29, 6.27, 3.5], [3.66, 10.61, 2.38], [8.98, 8.05, 5.05], [6.31, 2.96, 1.15], [0.91, 9.45, 9.62], [4.89, 4.62, 2.31], [1.38, 4.95, 10.29], [2.0, 3.77, 1.8], [3.95, 2.73, 9.05], [7.84, 1.81, 2.89], [4.08, 4.65, 10.56], [6.54, 8.26, 4.81], [7.39, 5.3, 8.58], [6.82, 0.09, 1.43], [8.36, 4.51, 1.94], [5.28, 8.7, 2.49], [4.18, 8.83, 4.74], [0.05, 5.39, 1.73], [3.15, 7.55, 7.01], [9.12, 9.42, 0.54], [3.17, 9.04, 8.9], [4.9, 2.23, 3.38], [2.95, 6.95, 10.06], [1.51, 5.53, 6.11], [8.06, 8.94, 2.79]], "P": [[0.33, 4.97, 8.06], [7.88, 6.82, 6.75], [10.08, 9.83, 4.12], [5.74, 2.44, 7.13], [8.79, 1.95, 5.61], [3.77, 5.53, 6.09], [6.69, 3.76, 3.42], [1.09, 6.39, 3.85], [6.86, 8.23, 0.76], [1.76, 3.18, 5.62], [10.24, 3.02, 2.49], [1.3, 9.38, 7.39], [5.38, 1.16, 10.58], [3.1, 8.64, 0.94], [9.8, 7.82, 9.63], [3.81, 0.49, 4.64], [0.04, 0.7, 0.01], [8.07, 3.85, 10.44]]}}, "density": {"method": "The volume that VASP's r²SCAN gave after the learned potential's quench.", "known_error": "Against 31 measured amorphous metals it was 3% high on average, and its root-mean-square error in a change was 9%.", "g_per_cm3": 7.08}}